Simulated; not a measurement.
{"formula": "Ca2CuF6", "space_group": "Cmce", "property": "Bader charges", "method": {"name": "r²SCAN+U (U = 3 eV on Cu), with Bader's analysis of the density", "program": "our DFT code", "known_error": "In our tests on over 100 crystals, our DFT code's and VASP's mean charges of an element differed by 0.01 e in the median, and by about 0.3 e at most, in perchlorates, where our DFT code's match a calculation with all the electrons."}, "notes": ["Sites are numbered by element in the order of the structure's list, and are given only where an element's atoms differ by 0.05 e or more.", "A Bader charge is not an oxidation state: in a salt it's usually smaller, and in an alloy it also counts how the atoms share the space.", "Our own script averages the atoms' charges, and gives any maximum of the density on a bond between two like atoms of a non-metal or metalloid to those atoms.", "The remaining notes are on the crystal's structure and ground state.", "In our tests on five chlorides and bromides, the gap in r²SCAN with a U was up to 1.5 eV too narrow. We have tested no fluoride, whose gap may be several eV too narrow.", "r²SCAN+U can choose the wrong magnetic order, or give one to a crystal that really has none."], "caution": "The crystal's structure or ground state is in some doubt; see the notes after the results.", "values": {"mean_charges_e": {"Ca": 1.7, "Cu": 1.42, "F": -0.8}, "charges_of_unlike_sites_e": {"F1": -0.84, "F2": -0.78}, "mean_basin_volumes_Å3": {"Ca": 11.2, "Cu": 10.2, "F": 13.8}}, "structure": {"cell": {"a": 15.818, "b": 5.405, "c": 5.399}, "sites": [["Ca", "8d", 0.3356, 0, 0], ["Cu", "4a", 0, 0, 0], ["F", "8e", 0.25, 0.2386, 0.25], ["F", "16g", 0.0835, 0.1779, 0.8211]], "relaxed_in": "r²SCAN+U (U = 3 eV on Cu)", "starting_structure": "a guess, made by putting other elements into another crystal's structure, and relaxing or resizing it with learned potentials"}, "ground_state": {"method": "r²SCAN+U", "program": "our DFT code", "energy_above_hull_meV_per_atom": 4, "magnetic_order": "ferromagnetic", "kind_of_order_is_decided_in_this_method": false}, "notes_on_the_results": {"notes": ["The remaining notes are on the crystal's structure and ground state.", "The magnetic order is undecided, since the lowest states are too close to rank with confidence."]}, "run_times": {"this_property": ["Our DFT code, r²SCAN+U single point with Bader charges (18 atoms, 200 k-points, spin-polarised): 36 s on 16 vCPUs (Intel Xeon)."]}}